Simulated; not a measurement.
{"formula": "BaCuSn2S4", "space_group": "Cmcm", "property": "relaxed structure and formation energy", "method": {"name": "r²SCAN", "program": "dft", "known_error": "On compounds other than oxides and halides in our tests, it missed measured formation enthalpies by 0.06 eV per atom and volumes by 1.6% on average. Its competing phases and elements may have used any of our builds. Put on one zero, their energies agreed within 0.13 meV per atom in nine of ten, but about one magnetic run in fifty ended in another state."}, "notes": ["A learned potential took the relaxation's first steps, and DFT finished it. No distortion of lower symmetry was looked for, except any that an order of spins or orbitals brings, so the crystal may be unstable against one.", "The values with spin–orbit coupling rest on a further run, with no atom moved. All the others leave it out.", "The hull is built from a list of measured and predicted phases of these elements, in the same method. Most of those were relaxed by a learned potential and then loosely by DFT, which in a few left the potential's cell as it was.", "In our tests the cohesive energies of 22 transition metals missed by 0.4 eV per atom on average, and a compound carries its elements' errors in proportion.", "The states at the Fermi level are averaged over about 0.1 eV.", "A label such as S1 counts that element's sites, in the structure's order.", "The formation energy is relative to bcc Ba, fcc Cu, grey Sn and orthorhombic S₈.", "Our list of phases has no other structure of this formula, so none was compared."], "values": {"formation_energy_eV_per_atom": -0.909, "energy_above_hull_meV_per_atom": 76, "cohesive_energy_eV_per_atom": 3.94, "band_gap_eV": 0.0, "states_at_fermi_level_per_eV_per_atom": 0.28, "unenhanced_sommerfeld_coefficient_mJ_per_K2_per_mol_of_atoms": 0.65, "density_g_per_cm3": 4.99, "volume_Å3_per_atom": 23.56, "magnetic_order": "none", "formation_energy_with_spin_orbit_eV_per_atom": -0.903, "band_gap_with_spin_orbit_eV": 0.0, "states_at_fermi_level_with_spin_orbit_per_eV_per_atom": 0.28, "dimensions_of_bonding": 3, "is_polar": false, "nearest_neighbours_Å": {"Cu–S": 2.32, "Sn–S": 2.72, "Ba–S": 3.19}, "neighbours": {"Ba": "8 S (2 at 3.19, 4 at 3.22 and 2 at 3.76 Å) and 3 Cu (1 at 3.54 and 2 at 3.69 Å) [1 more S at 4.16 Å]", "Cu": "4 S (2 at 2.32 and 2 at 2.35 Å) [CuS₄ tetrahedron, angles 105 to 124°]", "Sn": "6 S at 2.72 to 2.86 Å [SnS₆ octahedron, angles 82 to 96°]", "S1": "4 Sn at 2.80 Å and 2 Ba at 3.76 Å", "S2": "2 Cu at 2.32 Å (124° apart), 2 Sn at 2.82 Å and 2 Ba at 3.19 Å", "S3": "1 Cu at 2.35 Å, 3 Sn (1 at 2.72 and 2 at 2.86 Å) and 2 Ba at 3.22 Å"}, "shortest_distances_of_other_pairs_Å": {"Cu–Sn": 3.43, "Sn–Sn": 3.82}, "lowest_mixture_of_other_formulas": [{"formula": "BaCu2SnS4", "space_group": "P3_121", "share_of_atoms": 0.5, "formation_energy_eV_per_atom": -0.968, "structure_is_from": "the Materials Project"}, {"formula": "BaSn2S3", "space_group": "P2_1/m", "share_of_atoms": 0.375, "formation_energy_eV_per_atom": -1.173, "structure_is_from": "the Materials Project"}, {"formula": "SnS", "space_group": "Pnma", "share_of_atoms": 0.125, "formation_energy_eV_per_atom": -0.488, "structure_is_from": "the Materials Project"}], "energy_above_that_mixture_meV_per_atom": 76}, "structure": {"cell": {"a": 4.085, "b": 13.217, "c": 13.965}, "sites": [["Ba", "4c", 0, 0.1059, 0.25], ["Cu", "4c", 0, 0.8383, 0.25], ["Sn", "8f", 0, 0.3675, 0.0546], ["S", "4a", 0, 0, 0], ["S", "4c", 0, 0.4208, 0.25], ["S", "8f", 0, 0.2695, 0.6164]], "relaxed_in": "r²SCAN", "before_relaxation": {"source": "a calculated one from the Alexandria database", "space_group": "Cmcm", "cell": {"a": 4.124, "b": 13.318, "c": 14.046}, "sites": [["Ba", "4c", 0, 0.1067, 0.25], ["Cu", "4c", 0, 0.8397, 0.25], ["Sn", "8f", 0, 0.3676, 0.0544], ["S", "4a", 0, 0, 0], ["S", "4c", 0, 0.422, 0.25], ["S", "8f", 0, 0.2688, 0.617]]}}, "notes_on_the_results": {"notes": ["Through its 8 S, Ba shares faces with 2 Ba, edges with 3 Cu and 10 Sn, and corners with 2 Ba, 2 Cu and 4 Sn. Through its 4 S, Cu shares edges with 3 Ba and 4 Sn, and corners with 2 Ba, 2 Cu (Cu–S–Cu 124°) and 2 Sn. Through its 6 S, Sn shares edges with 5 Ba, 2 Cu and 5 Sn, and corners with 2 Ba, 1 Cu and 3 Sn (Sn–S–Sn 151 to 180°).", "No lower state came from starting with parallel spins.", "Its electrons could fill whole bands, but these overlap the next by at least 0.97 eV."]}, "run_times": {"relaxation_and_ground_state": ["The learned potential PET-MAD, first guess at the structure, which DFT may not use (16 atoms): 19 s on 4 vCPUs (AMD EPYC).", "r²SCAN single point, 2 runs (16 atoms): 16 s (96 k-points, light settings) and 30 s (24 k-points, spin-polarised) on 4 vCPUs.", "r²SCAN single point, 3 runs (16 atoms): from 13 s to 13 s (both of those: 96 k-points, spin-polarised, light settings) on 16 vCPUs (AMD EPYC), summing to 39 s.", "r²SCAN relaxation (16 atoms, 96 k-points, 4 steps): 9 s on 16 vCPUs (AMD EPYC).", "r²SCAN single point with band energies (16 atoms, 180 k-points, bands at 130 k-points): 22 s on 16 vCPUs (AMD EPYC).", "r²SCAN single point with density of states (16 atoms, 96 k-points, 768-point k-mesh for the density of states): 17 s on 16 vCPUs (AMD EPYC).", "r²SCAN+SOC single point with density of states (16 atoms, 96 k-points, 768-point k-mesh for the density of states): 69 s on 16 vCPUs (AMD EPYC).", "Together these used 46 vCPU-minutes."]}}